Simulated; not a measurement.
{"formula": "Hg2RhF8", "space_group": "P-1", "property": "orbital make-up of the electronic states", "method": {"name": "r²SCAN, with Löwdin's projections of the states", "program": "our DFT code", "known_error": "In our tests on 61 crystals, our DFT code and VASP agreed within 0.05 eV on a centre and 1 point on a share nine times in ten, but another choice of orbitals often changes a share by 10 to 60% of itself, and typically moves a centre by 0.1 eV, or by 0.3 for an early metal's d and 0.7 for a metal's p."}, "notes": ["Our DFT code projects the states on free atoms' orbitals, made orthogonal by Löwdin's method, and our own script averages over energy, so counts and shares are approximate.", "A shell's centre is the mean energy of the middle 80% of its filled states, over all its element's atoms, and its marks are the means around their 10% and 90% points. Its count includes its share of the bonds, so a formally empty shell has one too.", "What a shell has below the lowest energy that is counted, as in the 2s bands of N, O and F, is left out, so its count can be short.", "Energies are from the valence-band top, and states are counted down to −12 eV, or −17 for Hg 5d. A shell may have gaps between its marks, so its centre is a mean and needn't be a level. Weight in a distant band can pull a mark far out, and the centre too.", "The shares of the highest filled and the lowest empty state are means over any states that are degenerate with them. Those within 0.3 eV can differ, since a flatter band nearby can outweigh that state.", "The rest of the states lies in shells that aren't named, such as most elements' outer s, or in no orbital, as between the atoms. Most metals' empty p shells aren't projected on, so their neighbours' counts and shares take in part of that weight.", "These states are calculated without spin–orbit coupling, which would split Hg 5d.", "The remaining notes are on the crystal's structure and ground state.", "The magnetic orders were compared without spin–orbit coupling, which is strong on Rh, and can change which is lowest.", "r²SCAN can choose the wrong magnetic order, or give one to a crystal that really has none."], "caution": "The crystal's structure or ground state is in some doubt; see the notes after the results.", "values": {"filled_shells": {"Hg 5d": {"electrons_per_atom": 9.9, "centre_eV": -4.34, "lower_mark_eV": -5.8, "upper_mark_eV": -2.0}, "Rh 4d": {"electrons_per_atom": 6.6, "centre_eV": -3.21, "lower_mark_eV": -6.7, "upper_mark_eV": -0.2}, "F 2p": {"electrons_per_atom": 5.6, "centre_eV": -3.53, "lower_mark_eV": -6.0, "upper_mark_eV": -1.5}}, "shares_within_0.3_eV_of_the_valence_band_top_percent": {"Rh 4d": 58, "F 2p": 38, "Hg 5d": 2, "the rest": 2}, "shares_within_0.3_eV_of_the_conduction_band_bottom_percent": {"Rh 4d": 66, "F 2p": 33, "the rest": 2}, "shares_of_the_highest_filled_state_percent": {"Rh 4d": 60, "F 2p": 38, "the rest": 1}, "shares_of_the_lowest_empty_state_percent": {"Rh 4d": 65, "F 2p": 33, "Hg 5d": 1, "the rest": 2}, "other_spins_edge_below_the_valence_band_top_eV": 0.28, "other_spins_edge_above_the_conduction_band_bottom_eV": 1.35, "top_and_bottom_have_opposite_spins": false}, "structure": {"cell": {"a": 4.597, "b": 5.914, "c": 6.136, "alpha": 76.16, "beta": 72.96, "gamma": 76.63}, "sites": [["Hg", "2i", 0.3612, 0.3503, 0.3337], ["Rh", "1a", 0, 0, 0], ["F", "2i", 0.1922, 0.608, 0.575], ["F", "2i", 0.2453, 0.6805, 0.0271], ["F", "2i", 0.2546, 0.1114, 0.1269], ["F", "2i", 0.2658, 0.0543, 0.696]], "relaxed_in": "r²SCAN", "starting_structure": "a calculated one from the Alexandria database"}, "ground_state": {"method": "r²SCAN", "program": "our DFT code", "energy_above_hull_meV_per_atom": 0, "magnetic_order": "ferromagnetic", "kind_of_order_is_decided_in_this_method": false}, "notes_on_the_results": {"notes": ["The remaining notes are on the crystal's structure and ground state.", "The crystal's relaxation began in space group C2/m with 11 atoms in the primitive cell, and didn't keep that symmetry.", "The magnetic order is undecided, since the lowest states are too close to rank with confidence.", "The gap depends on the order: in r²SCAN and on the same k-points, another state, with opposed spins and no net moment, has a gap that is 0.07 eV wider.", "Without a U, the gap in r²SCAN of a compound with moments on an open d shell can be several times too narrow."]}, "run_times": {"this_property": ["Our DFT code, r²SCAN single point with density of states (22 atoms, 100 k-points, 720-point k-mesh for the density of states, spin-polarised): 4.6 min on 16 vCPUs (Intel Xeon)."]}}